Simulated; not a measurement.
{"material": "amorphous Fe₇₂B₁₆Hf₁₂", "nominal_atomic_percent": {"B": 16.0, "Fe": 72.0, "Hf": 12.0}, "how_its_cells_were_made": "The learned potential PET-OMat-S 1.0 cooled 4 melts of about 100 atoms (starting temperature 3500 to 4000 K) at 95 to 110 K/ps, with its pressure corrected to DFT's, to 45% of their starting temperature, and then to 300 K in a few ps. VASP, in r²SCAN at one k-point, with collinear spin from a ferromagnetic start, then relaxed each glass's atoms and volume at 0 K. So fast a quench leaves more disorder than a real glass has, and the composition may really crystallise or unmix.", "cell": "Number 4 of 4. One cell's values scatter about the glass's.", "atoms_in_the_cell": {"B": 16, "Fe": 72, "Hf": 12}, "structure": {"method": "A learned potential's quench, relaxed in r²SCAN by VASP.", "cubic_cell_side_angstrom": 10.614, "positions_angstrom": {"B": [[1.84, 8.99, 5.17], [10.52, 0.78, 0.99], [2.79, 4.6, 8.55], [6.77, 3.95, 2.19], [3.91, 0.17, 1.68], [8.92, 5.56, 10.32], [9.93, 2.38, 1.53], [10.32, 0.2, 5.22], [10.07, 4.53, 3.6], [5.69, 1.95, 7.45], [7.29, 0.77, 10.55], [0.59, 2.2, 8.8], [7.47, 9.7, 7.21], [9.42, 7.57, 6.54], [5.78, 0.25, 4.28], [8.91, 6.42, 1.25]], "Fe": [[5.3, 3.83, 0.55], [7.07, 5.48, 0.69], [3.78, 1.05, 3.58], [6.43, 0.46, 6.19], [0.5, 7.31, 5.42], [7.5, 1.05, 8.4], [1.06, 8.82, 9.23], [3.96, 9.58, 5.23], [3.82, 1.08, 6.59], [8.94, 0.78, 6.58], [6.87, 9.43, 9.26], [7.71, 9.92, 3.38], [9.17, 9.92, 10.4], [4.3, 3.4, 2.87], [5.26, 9.6, 2.75], [3.09, 6.02, 2.72], [2.68, 10.3, 8.18], [3.54, 2.09, 1.0], [2.65, 2.61, 5.19], [0.96, 2.64, 0.32], [0.54, 9.3, 1.18], [7.0, 9.57, 1.08], [6.74, 3.91, 4.28], [8.73, 3.03, 3.02], [2.71, 7.13, 4.85], [8.75, 7.47, 4.31], [9.54, 2.75, 7.69], [6.16, 7.07, 8.76], [10.27, 0.77, 3.14], [5.07, 10.54, 10.47], [8.62, 6.33, 8.41], [4.67, 5.29, 9.17], [0.07, 9.17, 3.89], [6.34, 8.83, 5.06], [1.13, 5.04, 4.93], [0.36, 6.96, 7.77], [5.29, 2.27, 5.16], [2.47, 5.79, 6.89], [6.6, 6.32, 4.72], [7.37, 7.56, 6.73], [2.16, 7.4, 0.67], [2.33, 6.57, 9.1], [6.97, 7.53, 2.52], [9.92, 4.49, 1.22], [1.69, 0.44, 4.65], [9.41, 1.9, 10.01], [10.2, 0.26, 8.44], [1.17, 0.51, 10.05], [1.79, 0.67, 1.96], [4.79, 7.2, 6.55], [3.94, 8.3, 9.05], [8.56, 0.79, 1.62], [1.18, 1.23, 6.97], [7.41, 2.9, 6.46], [5.73, 2.06, 9.66], [10.4, 7.22, 10.49], [5.19, 9.58, 7.51], [2.53, 8.27, 7.04], [1.58, 3.59, 7.06], [8.2, 5.41, 2.94], [0.39, 9.4, 6.65], [9.11, 8.45, 1.95], [6.3, 5.21, 6.81], [4.52, 3.66, 7.35], [9.07, 8.7, 8.28], [4.76, 7.49, 3.77], [5.47, 5.48, 2.59], [2.9, 9.69, 0.22], [7.81, 1.41, 4.49], [7.89, 3.08, 0.72], [7.89, 7.61, 10.46], [8.8, 9.36, 5.58]], "Hf": [[3.03, 2.27, 9.05], [1.49, 3.27, 2.86], [0.26, 4.59, 9.18], [4.15, 4.91, 4.98], [10.33, 2.62, 5.18], [6.1, 1.54, 2.14], [0.42, 6.55, 2.67], [2.67, 8.91, 2.84], [7.33, 4.04, 8.92], [4.91, 7.46, 0.75], [9.02, 5.22, 5.92], [2.76, 4.75, 0.5]]}}, "density": {"method": "The volume that VASP's r²SCAN gave after the learned potential's quench.", "known_error": "Against 31 measured amorphous metals it was 3% high on average, and its root-mean-square error in a change was 9%.", "g_per_cm3": 8.8}}